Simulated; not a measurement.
{"series": "Permittivity and gap: rutile TiO₂ with 2 Al for Ti and 1 O vacancy in 8 formula units, in the lowest arrangement found, as a (hkl) film strained 50% of the way to the lattice of IrO₂", "what_changes": "the film's plane", "about": "These values are gathered from the members' own records, and the series may have further members that aren't given here. A pair of members is compared in the methods that have both. The methods disagree on it if two put it in opposite orders, each by more than any stated margin, and it's otherwise too close to tell if one is within that margin. Signs are counted likewise. A percentage is null where the mean size is within the margin. Agreement between methods doesn't show that they're right.", "quantities": [{"quantity": "1000 over the static permittivity normal to the film", "methods_and_checks": ["DFT in VASP at 0 K, in small ordered cells, from structures that the learned potential PET-MAD proposed. Each functional has its own relaxations. A ferroelectric cell's permittivity is that of one frozen domain. So a dopant or strain that makes it more polar can lower it here, and yet raise it at room temperature, by bringing the Curie point nearer. No such permittivity has a check against measurements. Of the checks against measurements that bear on such cells, r²SCAN+rVV10 passed 1 and missed 4, as the members' records say. It missed the check of changes with doping and alloying. A doped cell is one arrangement in one shape of cell, either of which can decide the sign of a change. Undoped rutile TiO₂ is much too soft here. Its permittivity in r²SCAN+rVV10 is about 270 along a and 440 along c, against a measured 90 and 167 at room temperature, and 115 and 251 at 4 K (Samara and Peercy). So it probably turns polar too readily with strain or dopants. In PBEsol even the stress-free crystal distorts, by its vibration at (½, ½, ¼), which the real one doesn't."], "members": [{"member": "(101)", "note": "As the cell repeats, its added Al atoms form endless sheets of sites under 4.7 Å apart. By formal charges, its ions' shifts give a polarisation in µC/cm² of 12.3 in r²SCAN+rVV10, 13.5 in PBEsol and 11.4 in the LDA. Since the film keeps the shear of its dopants' order, lengths in its plane differ by up to 1.2% in r²SCAN+rVV10 from those of an unsheared film on that electrode, whose permittivity could differ by tens of percent. Its own record lists a doubt.", "r²SCAN+rVV10": 16.8, "PBEsol": 14.8, "LDA": 16.8}, {"member": "(110)", "note": "As the cell repeats, its added Al atoms form endless sheets of sites under 4.7 Å apart. By formal charges, its ions' shifts give a polarisation in µC/cm² of 14.9 in r²SCAN+rVV10, 16.6 in PBEsol and 14.3 in the LDA. Since the film keeps the shear of its dopants' order, lengths in its plane differ by up to 1.5% in r²SCAN+rVV10 from those of an unsheared film on that electrode, whose permittivity could differ by tens of percent. Its own record lists a doubt.", "r²SCAN+rVV10": 30.6, "PBEsol": 32.2, "LDA": 28.3}], "agreement": {"margin": 0.4, "all methods": {"on_each_member's_sign": {"agree": 2, "disagree": 0}, "on_each_pair's_order": {"agree": 1, "disagree": 0}}, "PBEsol against r²SCAN+rVV10": {"on_each_member's_sign": {"agree": 2, "disagree": 0}, "on_each_pair's_order": {"agree": 1, "disagree": 0}, "mean_difference": -0.2, "mean_absolute_difference_as_percent_of_the_mean_size": 7.6, "mean_absolute_difference_in_changes_between_members_as_percent_of_their_mean_size": 26.1}, "LDA against r²SCAN+rVV10": {"on_each_member's_sign": {"agree": 2, "disagree": 0}, "on_each_pair's_order": {"agree": 1, "disagree": 0}, "mean_difference": -1.15, "mean_absolute_difference_as_percent_of_the_mean_size": 4.9, "mean_absolute_difference_in_changes_between_members_as_percent_of_their_mean_size": 16.7}}}, {"quantity": "1000 over the mean static permittivity", "methods_and_checks": ["DFT in VASP at 0 K, in small ordered cells, from structures that the learned potential PET-MAD proposed. Each functional has its own relaxations. A ferroelectric cell's permittivity is that of one frozen domain. So a dopant or strain that makes it more polar can lower it here, and yet raise it at room temperature, by bringing the Curie point nearer. No such permittivity has a check against measurements. Of the checks against measurements that bear on such cells, r²SCAN+rVV10 passed 1 and missed 4, as the members' records say. It missed the check of changes with doping and alloying. A doped cell is one arrangement in one shape of cell, either of which can decide the sign of a change. Undoped rutile TiO₂ is much too soft here. Its permittivity in r²SCAN+rVV10 is about 270 along a and 440 along c, against a measured 90 and 167 at room temperature, and 115 and 251 at 4 K (Samara and Peercy). So it probably turns polar too readily with strain or dopants. In PBEsol even the stress-free crystal distorts, by its vibration at (½, ½, ¼), which the real one doesn't."], "members": [{"member": "(101)", "note": "As the cell repeats, its added Al atoms form endless sheets of sites under 4.7 Å apart. By formal charges, its ions' shifts give a polarisation in µC/cm² of 12.3 in r²SCAN+rVV10, 13.5 in PBEsol and 11.4 in the LDA. Since the film keeps the shear of its dopants' order, lengths in its plane differ by up to 1.2% in r²SCAN+rVV10 from those of an unsheared film on that electrode, whose permittivity could differ by tens of percent. Its own record lists a doubt.", "r²SCAN+rVV10": 23.5, "PBEsol": 21.8, "LDA": 22.8}, {"member": "(110)", "note": "As the cell repeats, its added Al atoms form endless sheets of sites under 4.7 Å apart. By formal charges, its ions' shifts give a polarisation in µC/cm² of 14.9 in r²SCAN+rVV10, 16.6 in PBEsol and 14.3 in the LDA. Since the film keeps the shear of its dopants' order, lengths in its plane differ by up to 1.5% in r²SCAN+rVV10 from those of an unsheared film on that electrode, whose permittivity could differ by tens of percent. Its own record lists a doubt.", "r²SCAN+rVV10": 19.7, "PBEsol": 20.2, "LDA": 18.3}], "agreement": {"margin": 0.4, "all methods": {"on_each_member's_sign": {"agree": 2, "disagree": 0}, "on_each_pair's_order": {"agree": 1, "disagree": 0}}, "PBEsol against r²SCAN+rVV10": {"on_each_member's_sign": {"agree": 2, "disagree": 0}, "on_each_pair's_order": {"agree": 1, "disagree": 0}, "mean_difference": -0.6, "mean_absolute_difference_as_percent_of_the_mean_size": 5.1, "mean_absolute_difference_in_changes_between_members_as_percent_of_their_mean_size": 57.9}, "LDA against r²SCAN+rVV10": {"on_each_member's_sign": {"agree": 2, "disagree": 0}, "on_each_pair's_order": {"agree": 1, "disagree": 0}, "mean_difference": -1.05, "mean_absolute_difference_as_percent_of_the_mean_size": 4.9, "mean_absolute_difference_in_changes_between_members_as_percent_of_their_mean_size": 18.4}}}, {"quantity": "the permittivity between fields of ±1 MV/cm normal to the film", "methods_and_checks": ["DFT in VASP at 0 K, in small ordered cells, from structures that the learned potential PET-MAD proposed. Each functional has its own relaxations. Of the checks against measurements that bear on such cells, r²SCAN+rVV10 passed none and missed 1, as the members' records say. A doped cell is one arrangement in one shape of cell, either of which can decide the sign of a change."], "members": [{"member": "(101)", "note": "As the cell repeats, its added Al atoms form endless sheets of sites under 4.7 Å apart. Since the film keeps the shear of its dopants' order, lengths in its plane differ by up to 1.2% in r²SCAN+rVV10 from those of an unsheared film on that electrode, whose permittivity could differ by tens of percent. Its own record lists a doubt.", "r²SCAN+rVV10": 58.8, "PBEsol": 66.5, "LDA": 58.7}, {"member": "(110)", "note": "As the cell repeats, its added Al atoms form endless sheets of sites under 4.7 Å apart. Since the film keeps the shear of its dopants' order, lengths in its plane differ by up to 1.5% in r²SCAN+rVV10 from those of an unsheared film on that electrode, whose permittivity could differ by tens of percent. Its own record lists a doubt.", "r²SCAN+rVV10": 33.1, "PBEsol": 31.3, "LDA": 35.8}], "agreement": {"margin": 1.8, "all methods": {"on_each_member's_sign": {"agree": 2, "disagree": 0}, "on_each_pair's_order": {"agree": 1, "disagree": 0}}, "PBEsol against r²SCAN+rVV10": {"on_each_member's_sign": {"agree": 2, "disagree": 0}, "on_each_pair's_order": {"agree": 1, "disagree": 0}, "mean_difference": 2.95, "mean_absolute_difference_as_percent_of_the_mean_size": 10.3, "mean_absolute_difference_in_changes_between_members_as_percent_of_their_mean_size": 37.0}, "LDA against r²SCAN+rVV10": {"on_each_member's_sign": {"agree": 2, "disagree": 0}, "on_each_pair's_order": {"agree": 1, "disagree": 0}, "mean_difference": 1.3, "mean_absolute_difference_as_percent_of_the_mean_size": 3.0, "mean_absolute_difference_in_changes_between_members_as_percent_of_their_mean_size": 10.9}}}, {"quantity": "the gap, in eV", "methods_and_checks": ["DFT in VASP at 0 K, in small ordered cells, from structures that the learned potential PET-MAD proposed. Each functional has its own relaxations, but for the hybrids and any G₀W₀, which are on the r²SCAN+rVV10 structures. Of the checks against measurements that bear on such cells, HSE06 passed 1 and missed none, as the members' records say. A doped cell is one arrangement in one shape of cell, either of which can decide the sign of a change."], "members": [{"member": "(101)", "note": "As the cell repeats, its added Al atoms form endless sheets of sites under 4.7 Å apart. Since the film keeps the shear of its dopants' order, lengths in its plane differ by up to 1.2% in r²SCAN+rVV10 from those of an unsheared film on that electrode, whose permittivity could differ by tens of percent. Its own record lists a doubt.", "r²SCAN+rVV10": 2.57, "PBEsol": 2.17, "LDA": 2.14, "HSE06": 3.8, "dielectric-dependent hybrid": 3.78}, {"member": "(110)", "note": "As the cell repeats, its added Al atoms form endless sheets of sites under 4.7 Å apart. Since the film keeps the shear of its dopants' order, lengths in its plane differ by up to 1.5% in r²SCAN+rVV10 from those of an unsheared film on that electrode, whose permittivity could differ by tens of percent. Its own record lists a doubt.", "r²SCAN+rVV10": 2.56, "PBEsol": 2.2, "LDA": 2.17, "HSE06": 3.83, "dielectric-dependent hybrid": 3.79}], "agreement": {"margin": 0.02, "all methods": {"on_each_member's_sign": {"agree": 2, "disagree": 0}, "on_each_pair's_order": {"agree": 0, "disagree": 0, "too_close_to_tell": 1}}, "PBEsol against r²SCAN+rVV10": {"on_each_member's_sign": {"agree": 2, "disagree": 0}, "on_each_pair's_order": {"agree": 0, "disagree": 0, "too_close_to_tell": 1}, "mean_difference": -0.38, "mean_absolute_difference_as_percent_of_the_mean_size": 14.8, "mean_absolute_difference_in_changes_between_members_as_percent_of_their_mean_size": null}, "LDA against r²SCAN+rVV10": {"on_each_member's_sign": {"agree": 2, "disagree": 0}, "on_each_pair's_order": {"agree": 0, "disagree": 0, "too_close_to_tell": 1}, "mean_difference": -0.41, "mean_absolute_difference_as_percent_of_the_mean_size": 16.0, "mean_absolute_difference_in_changes_between_members_as_percent_of_their_mean_size": null}, "HSE06 against r²SCAN+rVV10": {"on_each_member's_sign": {"agree": 2, "disagree": 0}, "on_each_pair's_order": {"agree": 0, "disagree": 0, "too_close_to_tell": 1}, "mean_difference": 1.25, "mean_absolute_difference_as_percent_of_the_mean_size": 48.7, "mean_absolute_difference_in_changes_between_members_as_percent_of_their_mean_size": null}, "dielectric-dependent hybrid against r²SCAN+rVV10": {"on_each_member's_sign": {"agree": 2, "disagree": 0}, "on_each_pair's_order": {"agree": 0, "disagree": 0, "too_close_to_tell": 1}, "mean_difference": 1.22, "mean_absolute_difference_as_percent_of_the_mean_size": 47.6, "mean_absolute_difference_in_changes_between_members_as_percent_of_their_mean_size": null}}}]}